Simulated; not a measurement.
{"formula": "RuAl", "space_group": "Pm-3m", "property": "the elastic constants, and the bulk, shear and Young's moduli, in a hybrid", "method": {"name": "small strains in a hybrid, starting from the crystal as relaxed in PBE0", "program": "dft", "run_in": "PBE0", "in_general": "The crystal is strained slightly along each independent direction, in the hybrid that relaxed it and its own magnetic order. Each cell's atoms are relaxed on a coarse k-mesh, and r²SCAN's change of stress on a fine one corrects for that, except in a magnetic or correlated insulator, or where a strain nearly closes r²SCAN's gap. The moduli are Hill's means at 0 K. The DFT code relaxes the crystal and each strained cell's atoms, and gives the stresses. Our own scripts combine them and fit the constants."}, "caution": "Some of these results are doubtful; see the notes after them.", "values": {"bulk_modulus_in_GPa": null, "shear_modulus_in_GPa": null, "Young's_modulus_in_GPa": null}, "structure": {"cell": {"a": 2.972}, "sites": [["Ru", "1a", 0, 0, 0], ["Al", "1b", 0.5, 0.5, 0.5]], "relaxed_in": "PBE0", "starting_structure": "a measured one from the Crystallography Open Database"}, "notes_on_the_results": {"notes": ["There are no reliable elastic constants in PBE0. A strained cell lies 1.2 meV per atom lower than it would if its stress were linear in the strain, so the stresses give no reliable elastic constants. That can happen where a strain lets an open shell's orbitals or spins settle into another state, or where the crystal is near an instability.", "A linear fit to the stresses all the same gives, in GPa, C₁₁ = 340, C₁₂ = 176, C₄₄ = 120 (atoms relaxed under strains of about 2%). Hill's mean of those gives a bulk modulus of 231 GPa and a shear modulus of 103 GPa. These numbers may be far off, and don't count as results."]}, "run_times": {"this_calculation": ["r²SCAN relaxation in a fixed cell for the elastic constants, 6 runs (2 atoms, 27×27×27 k-mesh, spin-polarised, 1 step): 6 to 26 s each on 16 vCPUs (AMD EPYC), summing to 1.8 min.", "PBE0 relaxation in a fixed cell for the elastic constants, 3 runs (2 atoms, 13×13×13 k-mesh, spin-polarised, 1 step): 2.5 to 4.5 min each on 16 vCPUs (AMD EPYC), summing to 9.9 min.", "r²SCAN single point for the elastic constants, 12 runs (2 atoms, spin-polarised): from 3 s (13×13×13 k-mesh) to 35 s (27×27×27 k-mesh) on 4 vCPUs, summing to 3.7 min.", "r²SCAN single point for the elastic constants, 4 runs (2 atoms, 27×27×27 k-mesh, spin-polarised): 22 to 41 s each on 16 vCPUs, summing to 1.9 min.", "PBE0 single point for the elastic constants, 2 runs (2 atoms, 2,916 k-points, spin-polarised): 4.0 to 4.5 min each on 16 vCPUs (AMD EPYC).", "Together these used 6.1 vCPU-hours."]}}